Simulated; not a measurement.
{"material": "amorphous In₃₂Zn₃₀Ga₂₂Ge₁₆ oxide", "family": "amorphous oxide semiconductors", "design": {"base": "In", "second": "Zn", "second_percent": 30, "third": "Ge", "third_percent": 16, "fourth": "Ga", "fourth_percent": 22}, "nominal_atomic_percent": {"Ga": 9.05, "Ge": 6.58, "In": 13.17, "O": 58.85, "Zn": 12.35}, "method": "One cell of this glass, which learned potentials quenched from the melt and DFT then relaxed. One cell's values scatter about the glass's. Springs kept the hot anions from pairing. So fast a quench leaves more disorder than a real glass has, and the composition may really crystallise or unmix. VASP then calculated the cells in r²SCAN+rVV10 at one k-point, without spin. A cell counts as relaxed if no force is over 0.15 eV/Å. A learned potential proposes how the ions follow a strain or a field, and directions in which it slides are pinned. That can leave one cell's modulus a fifth too high. The moduli are Voigt's averages, an upper bound. Neighbours are counted within 1.32 times the cation's usual distance to its three nearest anions, and their means are over the cations. The mean bond length averages each kind of bond's median. The formation energy is from the elements' crystals and molecules, whose runs had their own cutoff and k-meshes, with no correction. The electrons' responses are plain r²SCAN's. ε∞ is from our DFT code, by perturbation theory on a 3×3×3 mesh, with the cells as VASP had relaxed them. The ions' part of κ is VASP's, with Born charges from a finite field at one k-point. The spectrum is VASP's, of independent electrons on a 3×3×3 mesh, with the empty bands raised by HSE06's shift. Tauc's line is fitted where α is 30,000 to 200,000 per cm, and no gap is given where it ends well below the cells' lowest transitions. The index is at 633 nm, from our DFT code's ε∞, with that spectrum's dispersion.", "check_against_measurements": {"summary": "Against measurements on dense films and bulk glasses of oxides and oxynitrides, this method's mean error, and its root-mean-square error in a change, were: density 1% low and 5% (45 cases); Young's modulus 18% low and 21% (29 cases); index 1% high and 3% (34 cases); dielectric constant κ 3% low and 37% (76 cases); Tauc gap 13% low and 23% (31 cases, and 1 with no value). Over amorphous materials of all sorts, they were 1% high and 2% for 50 bond lengths, and 1% high and 13% for 53 coordination numbers. No formation energy or thermal conductivity was compared. Those cases had ε∞ from VASP's finite field at one k-point, so the index and κ with our DFT code's ε∞ haven't been compared with measurements.", "properties": {"density": {"bar": "met", "least_change_taken_as_resolved": "12%"}, "Young's modulus": {"bar": "missed, with an error in a change of 21% (23% among films), against a bar of 11% and 64% for predicting no change", "least_change_taken_as_resolved": "26%"}, "refractive index": {"bar": "missed, with an error in a change of 4.1% among films, against a bar of 3.5% and 19% for predicting no change", "least_change_taken_as_resolved": "7%"}, "dielectric constant κ": {"bar": "missed, with an error in a change of 37% (45% among films), against a bar of 15% and 90% for predicting no change", "least_change_taken_as_resolved": "57%"}, "mean bond length": {"bar": "missed, with an error in a change of 2.7% among films, against a bar of 2% and 22% for predicting no change", "least_change_taken_as_resolved": "4%"}, "mean coordination number": {"bar": "missed, with an error in a change of 13% (15% among films), against a bar of 10% and 69% for predicting no change", "least_change_taken_as_resolved": "17%"}}}, "atoms_in_the_cell": {"Ga": 9, "Ge": 7, "In": 13, "O": 60, "Zn": 13}, "density_g_per_cm3": 5.869, "youngs_modulus_gpa": 93.243, "mean_coordination": 4.905, "mean_bond_length_angstrom": 2.002, "formation_energy_ev_per_atom": -1.775, "static_dielectric_constant": 15.442, "refractive_index": 2.04, "bulk_modulus_gpa": 91.343, "shear_modulus_gpa": 35.057, "electronic_dielectric_constant": 3.989, "hse06_gap_between_levels_at_gamma_ev": 2.695, "failures": [], "structure_from_the_learned_potential": {"cubic_cell_side_angstrom": 10.826, "positions_angstrom": {"Ga": [[3.673, 5.619, 6.295], [1.534, 6.165, 0.769], [2.644, 4.239, 3.418], [8.955, 0.385, 9.664], [6.185, 1.721, 4.249], [0.056, 5.79, 3.65], [7.384, 6.387, 9.42], [3.238, 8.856, 0.353], [2.219, 3.477, 10.086]], "Ge": [[5.137, 3.003, 1.827], [2.815, 1.701, 6.601], [0.285, 8.858, 2.612], [5.408, 3.317, 6.975], [3.569, 0.823, 9.455], [8.729, 10.458, 1.894], [0.532, 2.195, 4.628]], "In": [[5.948, 5.144, 3.689], [3.662, 9.247, 6.025], [8.791, 0.012, 5.037], [8.812, 2.629, 2.69], [0.789, 0.464, 0.617], [8.34, 7.67, 3.835], [10.233, 3.486, 10.472], [6.285, 0.453, 7.549], [8.849, 8.697, 7.425], [3.023, 0.245, 3.322], [1.708, 7.515, 8.552], [0.908, 4.22, 6.923], [8.841, 5.725, 1.386]], "O": [[1.307, 1.379, 3.34], [9.688, 4.111, 6.65], [8.865, 2.215, 9.481], [9.814, 9.771, 3.479], [3.476, 8.282, 9.397], [8.503, 3.692, 0.934], [6.75, 2.636, 7.91], [8.378, 7.257, 10.768], [7.476, 9.119, 2.409], [10.673, 5.402, 0.385], [3.28, 7.271, 1.412], [5.054, 0.807, 3.064], [1.243, 7.784, 10.695], [4.405, 7.285, 6.073], [1.802, 8.941, 6.95], [2.425, 0.7, 8.083], [1.721, 9.846, 1.992], [1.119, 2.539, 0.44], [7.869, 10.626, 0.257], [5.783, 6.957, 10.231], [1.34, 8.131, 3.914], [3.536, 2.846, 2.602], [5.142, 4.76, 1.633], [7.137, 6.505, 2.428], [0.824, 3.683, 8.889], [5.41, 9.425, 7.126], [1.58, 5.547, 2.593], [10.128, 7.224, 2.527], [2.775, 10.729, 10.737], [4.965, 4.917, 7.438], [7.888, 4.683, 9.335], [3.704, 2.519, 9.774], [10.73, 10.752, 9.531], [7.168, 6.117, 5.095], [8.079, 10.475, 8.236], [10.134, 9.401, 1.087], [9.636, 2.0, 4.57], [3.159, 0.427, 5.417], [5.702, 3.335, 5.234], [6.981, 0.838, 5.619], [5.164, 0.107, 9.359], [1.997, 6.011, 7.043], [7.814, 0.742, 3.106], [7.834, 8.822, 5.487], [7.214, 7.483, 7.974], [0.95, 1.781, 6.302], [2.723, 5.167, 10.568], [10.396, 7.81, 8.469], [10.151, 6.698, 5.149], [4.553, 1.759, 7.18], [9.346, 4.701, 3.383], [1.052, 3.943, 4.496], [5.866, 2.124, 0.51], [10.234, 9.938, 6.323], [5.058, 9.36, 0.994], [9.796, 1.102, 1.511], [2.875, 3.475, 6.395], [4.06, 9.144, 3.884], [3.8, 5.445, 4.292], [6.573, 3.122, 2.984]], "Zn": [[7.182, 3.13, 10.307], [5.659, 9.738, 2.901], [8.802, 5.167, 5.413], [5.95, 0.145, 0.326], [4.4, 5.968, 0.291], [10.13, 8.093, 10.394], [0.68, 10.54, 7.727], [5.268, 8.339, 8.761], [8.508, 3.421, 7.895], [6.305, 7.605, 6.204], [0.458, 8.275, 5.673], [6.658, 7.931, 0.963], [3.143, 7.472, 3.338]]}}, "structure_relaxed_by_dft": {"cubic_cell_side_angstrom": 10.789, "positions_angstrom": {"Ga": [[3.645, 5.551, 6.298], [1.526, 6.168, 0.772], [2.635, 4.211, 3.387], [8.949, 0.358, 9.64], [6.179, 1.736, 4.265], [0.043, 5.74, 3.647], [7.385, 6.367, 9.359], [3.175, 8.856, 0.402], [2.202, 3.511, 10.006]], "Ge": [[5.118, 3.014, 1.784], [2.791, 1.686, 6.563], [0.296, 8.816, 2.611], [5.386, 3.296, 6.998], [3.573, 0.864, 9.427], [8.709, 10.436, 1.904], [0.53, 2.172, 4.565]], "In": [[5.916, 5.153, 3.658], [3.635, 9.18, 6.021], [8.792, 0.019, 5.042], [8.745, 2.642, 2.659], [0.811, 0.516, 0.657], [8.309, 7.643, 3.818], [10.168, 3.499, 10.414], [6.287, 0.428, 7.539], [8.856, 8.632, 7.371], [3.034, 0.189, 3.314], [1.711, 7.431, 8.57], [0.87, 4.191, 6.855], [8.789, 5.718, 1.362]], "O": [[1.328, 1.362, 3.28], [9.624, 4.048, 6.571], [8.856, 2.181, 9.426], [9.817, 9.772, 3.482], [3.437, 8.294, 9.396], [8.429, 3.691, 0.906], [6.693, 2.614, 7.998], [8.334, 7.264, 10.732], [7.468, 9.086, 2.415], [10.627, 5.401, 0.378], [3.267, 7.229, 1.419], [5.045, 0.773, 3.123], [1.228, 7.809, 10.704], [4.378, 7.224, 6.108], [1.807, 8.873, 6.979], [2.4, 0.728, 8.074], [1.758, 9.783, 1.972], [1.123, 2.589, 0.436], [7.844, 10.588, 0.268], [5.768, 6.949, 10.138], [1.357, 8.099, 3.916], [3.535, 2.816, 2.586], [5.087, 4.763, 1.578], [7.079, 6.493, 2.397], [0.785, 3.678, 8.82], [5.395, 9.381, 7.101], [1.573, 5.524, 2.576], [10.092, 7.197, 2.531], [2.801, 10.776, 10.752], [4.916, 4.879, 7.498], [7.937, 4.668, 9.282], [3.714, 2.581, 9.677], [10.729, 10.681, 9.545], [7.125, 6.127, 5.059], [8.075, 10.392, 8.214], [10.103, 9.386, 1.107], [9.599, 1.992, 4.519], [3.074, 0.37, 5.403], [5.742, 3.366, 5.263], [7.022, 0.899, 5.653], [5.152, 0.108, 9.326], [1.953, 5.98, 7.004], [7.773, 0.753, 3.104], [7.812, 8.82, 5.453], [7.242, 7.423, 7.889], [0.934, 1.801, 6.256], [2.679, 5.24, 10.409], [10.371, 7.738, 8.457], [10.112, 6.66, 5.153], [4.543, 1.715, 7.098], [9.274, 4.69, 3.355], [1.03, 3.932, 4.451], [5.84, 2.096, 0.493], [10.236, 9.899, 6.312], [5.031, 9.319, 1.029], [9.765, 1.133, 1.505], [2.877, 3.472, 6.323], [4.072, 9.061, 3.899], [3.788, 5.432, 4.266], [6.524, 3.141, 2.97]], "Zn": [[7.132, 3.098, 10.196], [5.67, 9.683, 2.939], [8.723, 5.15, 5.4], [5.925, 0.118, 0.343], [4.371, 5.986, 0.237], [10.086, 8.112, 10.362], [0.703, 10.448, 7.748], [5.221, 8.313, 8.732], [8.486, 3.356, 7.841], [6.272, 7.594, 6.178], [0.49, 8.21, 5.681], [6.614, 7.927, 0.944], [3.161, 7.374, 3.357]]}}, "run_times": ["r²SCAN response to a field in our DFT code, 4 runs (97 to 102 atoms): 26 to 33 s each on one H100."]}